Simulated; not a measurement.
{"formula": "ErPO4", "space_group": "I4_1/amd", "property": "the optical frequencies, with the atoms that move in each", "method": {"name": "lattice dynamics at Γ, starting from the crystal as relaxed in AM05", "program": "VASP 6.6.1", "run_in": "AM05", "as_run": ["VASP calculated the vibrations at Γ from displacements in AM05, for the relaxed crystal."], "in_general": "The harmonic frequencies at the zone centre of the primitive cell are calculated in the ground state's own method and magnetic order, for a metal or an insulator. They leave out the longitudinal shift, anharmonicity and the rest of the zone, so they can't show that a crystal is stable. Against 15 or more crystals' measurements, r²SCAN's and HSE06's highest frequency was typically 2 or 3% off, more if soft. Our DFT code gives the force constants, or VASP the forces on displaced atoms, from which our own scripts take them. The scripts impose the crystal's symmetry and the acoustic sum rule, and find the modes.", "caveats": ["Our PAW files hold the 4f electrons of Er in the core, as those of a trivalent ion, so its 4f moments and levels are left out unless a method treats that shell by name."]}, "notes": ["VASP calculated the vibrations at Γ from displacements in AM05, for the relaxed crystal."], "values": {"lowest_optical_vibration_at_Γ_in_cm⁻¹": 119, "highest_vibration_at_Γ_without_the_longitudinal_shift_in_cm⁻¹": 1047}, "structure": {"origin_choice": 2, "cell": {"a": 6.852, "c": 5.954}, "sites": [["Er", "4a", 0, 0.75, 0.125], ["P", "4b", 0, 0.25, 0.375], ["O", "16h", 0, 0.0741, 0.2122]], "relaxed_in": "AM05", "starting_structure": "a measured one from the Crystallography Open Database"}, "notes_on_the_results": {"notes": ["Optical vibrations at Γ in cm⁻¹, each with the element that has the largest share of its kinetic energy: 119 (100% O), 130 (×2, 80% Er), 138 (95% Er), 183 (×2, 76% O), 194 (×2, 48% O), 229 (100% O), 262 (55% O), 288 (×2, 74% O), 303 (67% O), 314 (100% O), 330 (×2, 96% O), 401 (100% O), 471 (100% O), 496 (×2, 72% O), 542 (100% O), 555 (×2, 79% O), 609 (66% O), 631 (70% O), 962 (100% O), 974 (×2, 59% O), 978 (100% O), 1004 (×2, 59% O), 1045 (55% O), 1047 (60% O). In a polar crystal these are the transverse frequencies.", "Each element's frequency in cm⁻¹, if one of its atoms moved in every primitive cell, all in step, with the other atoms held, as a root mean square over sites and directions: Er 149, P 722 and O 584. The root mean square of all the frequencies at Γ, with the three acoustic ones as zero, is 564 cm⁻¹."]}, "run_times": {"this_calculation": ["VASP, AM05 forces in one displaced cell for Γ phonons, 8 runs (12 atoms, 4×4×4 k-mesh): 37 to 61 s each on 16 vCPUs, summing to 6.2 min."]}}